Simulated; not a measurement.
{"reaction": "Mo(EtCp)2H2 → Mo(EtCp)2H + H", "what": "Loss of H from bis(ethylcyclopentadienyl)dihydridomolybdenum as a radical, in the gas", "ligands": {"EtCp": "ethylcyclopentadienyl"}, "about": "Each species is calculated as one uncharged molecule in vacuum, in its lowest form found, whatever its form in a real solid, liquid or vapour. Molecules are chosen to fill series, and some have never been made.", "series": ["Loss of H from MoH2Z2 as a radical, in the gas"], "method": {"program": "The DFT code, in Gaussian basis sets, with all electrons and scalar relativity (X2C).", "structures": "Shapes, conformers and spins were searched with the learned potential OrbMol-v2. The lowest few of each spin were then relaxed in PBE0-D3(BJ), which also gave the harmonic vibrations. That used x2c-TZVPPall on C and H, and the energies' basis on other atoms.", "energies": "Single points on those structures, each with a search for lower electronic states, in x2c-TZVPPall (quadruple zeta from K on) with added diffuse functions, and with no counterpoise correction. Open shells are unrestricted, and so is a singlet where that lowers it. Each species has the spin that is lowest in ωB97M-V, which is the main method. ωB97M(2) is a double hybrid. Its second-order term can fail badly for a partly filled d shell, above all in the first row.", "thermal_terms": "An ideal gas at 1 bar, of rigid rotors with PBE0-D3(BJ)'s unscaled harmonic vibrations. The entropy of modes under about 100 cm⁻¹ is damped by Grimme's formula. Only one conformer counts, so entropies and free energies of floppy molecules are rough. All the methods share these terms, and the spin–orbit shift.", "charges_and_bond_orders": "Intrinsic charges and spin populations come from the DFT code's own form of intrinsic atomic orbitals, and bond orders are Wiberg–Mayer indices in similar orbitals.", "spin_orbit_coupling": "Its shift is that of self-consistent two-component PBE0, in a triple-zeta basis with spin–orbit core potentials on heavy atoms. A light degenerate radical has its first-order lowering instead, and a free F, Cl or Br atom has its hydride's shift plus that lowering (an atom's from the DFT code's built-in PBE atom)."}, "check_against_measurements": "This reaction counts as unchecked, as the check had too few cases like it. On 30 measured transition metals' bond enthalpies (nearly all to F, Cl or methyl, and none of them to Zr or Hf), ωB97M-V is off by a mean of 18 kJ/mol (4.8%), and passes the marks that were set beforehand.", "check_of_the_search": "Of 139 random reactions that were searched again, with 2.5 times the effort and other random starts, 0 of 263 species and 2 of 32 saddles came out over 4 kJ/mol lower. The largest fall in a barrier was 41 kJ/mol (13%). The reaction enthalpies moved by a mean of 0.1 kJ/mol (0.04%). That leaves out 1 whose repeat hadn't ended.", "products_less_reactants": {"enthalpy_at_298_K_kJ_per_mol": {"ωB97M-V": 274.9, "PBE0-D3(BJ)": 268.4, "r²SCAN-D4": 275.6, "ωB97M(2)": 290.4}, "agreement": "The 4 values agree on its sign. They span 22 kJ/mol, or 8% of ωB97M-V's.", "its_parts_kJ_per_mol": {"ωB97M-V electronic energy": 293.1, "spin–orbit shift": -0.1, "PBE0-D3(BJ) zero-point energy": -24.6, "heating to 298 K": 6.5}, "PBE0-D3(BJ)_entropy_at_298_K_J_per_mol_K": 124, "ωB97M-V_Gibbs_energy_at_1_bar_kJ_per_mol": {"298 K": 238, "500 K": 213, "700 K": 187}, "D3(BJ)_dispersion's_part_of_PBE0's_value_kJ_per_mol": 5.8}, "the_broken_bond_in_PBE0-D3(BJ)": {"ligand": "H", "distances_Å": {"Mo–H": 1.674}, "bond_order": 0.76, "relaxed_force_constant_N_per_m": 214, "ligand's_intrinsic_charge_e": -0.12, "ligand's_Bader_charge_e": -0.26, "electronic_energy_to_part_the_unrelaxed_fragments_kJ_per_mol": 296, "their_relaxation_afterwards_kJ_per_mol": {"the rest": -9, "the ligand": 0}}, "ceilings_on_the_rate": {"method": "A rough ceiling, as no path was searched: the equilibrium constant, times the rate at which the two products would rejoin if every collision of hard spheres 5 Å across did so, and at most kT/h. A barrier to rejoining, a change of spin or the need to line up makes the real rate lower, perhaps by powers of ten. It's the forward rate alone, in the high-pressure limit, so a small molecule at a reactor's pressure can be far slower, and a surface far faster. The rates aren't checked against measurements, and an error of 10 kJ/mol changes one 8-fold at 300 °C. The methods share their entropies, whose error can be tenfold too, and isn't in the spread.", "200 °C": {"log10_of_the_rate_per_s": {"ωB97M-V": -13.3, "PBE0-D3(BJ)": -12.6, "r²SCAN-D4": -13.4, "ωB97M(2)": -15.0}, "spread_across_methods_in_powers_of_ten": 2.4, "in_ωB97M-V": {"set_by": "the products' parting", "ΔH_kJ_per_mol": 277, "log10_of_the_prefactor_of_exp(−ΔH/RT)_per_s": 17.3}}, "300 °C": {"log10_of_the_rate_per_s": {"ωB97M-V": -8.0, "PBE0-D3(BJ)": -7.4, "r²SCAN-D4": -8.1, "ωB97M(2)": -9.4}, "spread_across_methods_in_powers_of_ten": 2.0, "in_ωB97M-V": {"set_by": "the products' parting", "ΔH_kJ_per_mol": 278, "log10_of_the_prefactor_of_exp(−ΔH/RT)_per_s": 17.4}}, "400 °C": {"log10_of_the_rate_per_s": {"ωB97M-V": -4.3, "PBE0-D3(BJ)": -3.8, "r²SCAN-D4": -4.3, "ωB97M(2)": -5.5}, "spread_across_methods_in_powers_of_ten": 1.7, "in_ωB97M-V": {"set_by": "the products' parting", "ΔH_kJ_per_mol": 279, "log10_of_the_prefactor_of_exp(−ΔH/RT)_per_s": 17.4}}}, "species": [{"species": "Mo(EtCp)2H2", "name": "bis(ethylcyclopentadienyl)dihydridomolybdenum", "formula": "C14H20Mo", "spin": "singlet", "spins_tried": ["singlet", "triplet"], "starts_relaxed": {"by the learned potential": 46, "by DFT, until clearly higher": 4}, "in_PBE0-D3(BJ)": {"bonds_to_the_centre": [{"ligand": "EtCp", "count": 2, "binds": "by 5 of its 5 possible donor atoms", "distances_Å": {"Mo–C": [2.226, 2.262, 2.265, 2.316, 2.336]}, "sum_of_those_bonds'_orders": 1.71, "ligand's_intrinsic_charge_e": -0.2}, {"ligand": "H", "count": 2, "distances_Å": {"Mo–H": 1.672}, "bond_order": 0.75, "relaxed_force_constant_N_per_m": 217, "ligand's_intrinsic_charge_e": -0.13}], "angles_degrees": {"EtCp–Mo–EtCp": [154], "EtCp–Mo–H": [100], "H–Mo–H": [76]}, "centre's_charge_e": {"intrinsic": 0.65, "Bader": 1.29}, "dipole_moment_D": 0.93, "highest_filled_level_eV": -4.85, "orbital_gap_eV": 4.59, "zero_point_energy_kJ_per_mol": 783.4, "entropy_at_298_K_J_per_mol_K": 498, "strongest_harmonic_infrared_bands_[cm⁻¹,km/mol]": [[1977, 51], [3029, 61], [3052, 50], [3125, 56], [3135, 46]], "atoms_Å": "Mo 0.000 0.000 0.000; C 1.928 1.177 -0.509; C 0.835 2.005 -0.860; C 0.575 3.399 -0.387; C 1.129 3.719 0.988; C 0.074 1.315 -1.843; C 0.723 0.071 -2.104; C 1.874 -0.021 -1.267; H 2.681 1.415 0.224; H -0.503 3.575 -0.407; H 1.013 4.083 -1.124; H 0.880 4.742 1.275; H 0.716 3.038 1.733; H 2.216 3.627 1.014; H -0.801 1.702 -2.338; H 0.411 -0.662 -2.831; H 2.597 -0.819 -1.243; C -0.705 -1.448 1.664; C -1.817 -0.641 1.324; C -2.637 0.199 2.250; C -1.892 0.721 3.464; C -2.096 -0.857 -0.053; C -1.161 -1.817 -0.544; C -0.287 -2.180 0.523; H -0.243 -1.494 2.636; H -3.056 1.032 1.681; H -3.488 -0.409 2.579; H -2.545 1.343 4.079; H -1.528 -0.094 4.093; H -1.032 1.318 3.156; H -2.912 -0.413 -0.600; H -1.135 -2.217 -1.545; H 0.509 -2.905 0.492; H -0.616 1.309 0.839; H 0.993 0.115 1.343"}}, {"species": "Mo(EtCp)2H", "name": "bis(ethylcyclopentadienyl)hydridomolybdenum", "formula": "C14H19Mo", "spin": "doublet", "⟨S²⟩_in_ωB97M-V": 0.754, "spins_tried": ["doublet", "quartet"], "starts_relaxed": {"by the learned potential": 50, "by DFT, until clearly higher": 4}, "in_PBE0-D3(BJ)": {"bonds_to_the_centre": [{"ligand": "EtCp", "count": 2, "binds": "by 5 of its 5 possible donor atoms", "distances_Å": {"Mo–C": [2.224, 2.23, 2.294, 2.315, 2.364]}, "sum_of_those_bonds'_orders": 1.68, "ligand's_intrinsic_charge_e": -0.3}, {"ligand": "H", "count": 1, "distances_Å": {"Mo–H": 1.678}, "bond_order": 0.78, "relaxed_force_constant_N_per_m": 212, "ligand's_intrinsic_charge_e": -0.15}], "angles_degrees": {"EtCp–Mo–EtCp": [162], "EtCp–Mo–H": [99]}, "centre's_charge_e": {"intrinsic": 0.74, "Bader": 1.23}, "centre's_intrinsic_spin_population": 1.03, "dipole_moment_D": 0.2, "highest_filled_level_eV": -4.66, "orbital_gap_eV": 3.19, "zero_point_energy_kJ_per_mol": 758.9, "entropy_at_298_K_J_per_mol_K": 507, "strongest_harmonic_infrared_bands_[cm⁻¹,km/mol]": [[1535, 37], [1947, 55], [3031, 54], [3053, 47], [3129, 94]], "atoms_Å": "Mo 0.000 0.000 0.000; C -1.679 1.055 1.153; C -0.529 1.185 1.976; C 0.026 2.478 2.479; C 1.493 2.437 2.865; C -0.089 -0.117 2.310; C -0.967 -1.064 1.705; C -1.965 -0.332 0.987; H -2.244 1.878 0.744; H -0.140 3.246 1.721; H -0.570 2.771 3.351; H 2.102 2.137 2.011; H 1.675 1.728 3.675; H 1.831 3.417 3.205; H 0.770 -0.352 2.917; H -0.916 -2.135 1.816; H -2.809 -0.749 0.462; C 0.166 0.211 -2.278; C 1.503 0.258 -1.806; C 2.474 1.361 -2.077; C 3.612 1.471 -1.080; C 1.768 -0.963 -1.142; C 0.601 -1.778 -1.205; C -0.400 -1.048 -1.920; H -0.323 0.998 -2.832; H 1.924 2.304 -2.122; H 2.884 1.196 -3.080; H 4.267 2.307 -1.332; H 4.224 0.567 -1.070; H 3.223 1.626 -0.073; H 2.698 -1.228 -0.663; H 0.510 -2.784 -0.827; H -1.382 -1.404 -2.188; H 0.874 1.427 0.120"}}, {"species": "H", "name": "hydrogen atom", "formula": "H", "smiles": "[H]", "spin": "doublet", "⟨S²⟩_in_ωB97M-V": 0.75}], "run_times": ["search over shapes, conformers and spins, with the learned potential OrbMol-v2, 2 runs (34 to 35 atoms): 405 to 418 s each on 4 vCPUs (AMD EPYC).", "PBE0-D3(BJ) relaxations and vibrations, in the DFT code, 2 runs (34 to 35 atoms): 636 to 1,018 s each on 16 vCPUs (AMD EPYC).", "single points in four functionals, with PBE0's charges and bond orders, in the DFT code, 2 runs (34 to 35 atoms): 287 to 410 s each on 16 vCPUs (AMD EPYC).", "PBE0-D3(BJ) relaxations and vibrations, in the DFT code (1 atoms): 4 s on 4 vCPUs (Intel Xeon).", "single points in four functionals, with PBE0's charges and bond orders, in the DFT code (1 atoms): 7 s on 4 vCPUs (Intel Xeon).", "PBE0 single points without and with spin–orbit coupling, in the DFT code, 2 runs (34 to 35 atoms): 27 to 217 s each on 16 vCPUs (AMD EPYC).", "PBE0 single points without and with spin–orbit coupling, in the DFT code (1 atoms): 3 s on 4 vCPUs (AMD EPYC).", "PBE0-D3(BJ) single points of the two unrelaxed fragments, in the DFT code (34 atoms): 22 s on 8 vCPUs (AMD EPYC)."]}